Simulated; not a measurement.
{"step": "HCHO* → HCO* + H*", "face": "C54-TiSi₂(111)", "about": "Part of a network of reactions for the thermal atomic layer deposition of TiSi2 on itself. The slab was cut from the crystal at rev-vdW-DF2's lattice (a = 4.805, b = 8.267, c = 8.541 Å), and is 6.9 Å thick, with its lowest 42% of atoms held and Si outermost. In rev-vdW-DF2 it had the lowest surface energy of 26 endings of 9 low-index faces that aren't polar, each in its smallest cell, at chemical potentials midway between those of the film's equilibria with its two neighbouring solids. In rev-vdW-DF2's tests of this slab with Cl, CO and an adatom, a finer k-mesh than the energies' moved an energy of adsorption by up to 0.01 eV (1.1%), a wider cell (where the site was the same) by 0.006 eV (0.5%), and more held layers by 0.04 eV (3.5%), where the percentages are of those energies' mean size. The film is taken to be this form of the crystal, though it may grow in another, or be amorphous.", "method": "Plane-wave PAW DFT in our DFT code. rev-vdW-DF2 made the structures and vibrations, from starts that learned potentials proposed, and r²SCAN+rVV10, optB88-vdW and RPBE are single points on those structures. optB88-vdW is close kin to rev-vdW-DF2, so their agreement shows little, and RPBE has no dispersion, so it binds large fragments too weakly. A star marks what is adsorbed. Each fragment is alone in its cell on a clean face, where a film that grows is crowded and rough. Energies are electronic, with no zero-point energy unless they say so. The slab is Ti24Si48, with its lowest 30 atoms held, in a cell of 1.36 nm² by 22.5 Å, with a dipole correction. Its k-mesh is 2×2 shifted for structures and 3×3 for energies, which are extrapolated from a Gaussian smearing of 0.2 eV. Each energy had a search for lower electronic states. rev-vdW-DF2's also tested for a magnet, and the other methods have spin only where it found one. Wavenumbers are with the slab held still, so by the reduced mass the stretch of a bond to one of its atoms is too low, by up to about half where that atom is much the lighter. Reactants and products are each at their lowest found, and apart, from runs that aren't among those timed here. Free molecules and solids were relaxed in rev-vdW-DF2 too, in cells and meshes of their own, and each method has one cutoff for them and the slab. Atoms count as bonded within 1.22 times the sum of their covalent radii plus 0.1 Å, and hollows of different stacking aren't told apart.", "search": "The learned potential PET-MAD began 18 scans and 40 guesses with the bonds half made, and refined the lowest, which it also tried at 24 other places. Another learned potential climbed from 32 copies of the lowest tops. DFT tried 3 of the lowest paths, and a lower one may exist. Moves between sites and conformers are taken to be faster than the step. One calculator jumped between all these structures, which is the likely cause of any warning on its trajectory's energy.", "known_errors": ["Against 15 barriers of small molecules on Ru, Rh, Ir and NiAl, derived from measurements (three are those of functionals that match molecular beams, one of them RPBE), the mean absolute error was 0.41 eV (46% of the mean size) in rev-vdW-DF2, 0.50 (55%) in r²SCAN+rVV10, 0.35 (39%) in optB88-vdW and 0.16 (18%) in RPBE. On average rev-vdW-DF2 put the 7 from the gas 0.56 eV (77%) too low, the 5 splittings on the surface 0.29 eV (31%) too low and the 3 recombinations 0.28 eV (22%) too high. In rev-vdW-DF2, 29 differences between them of over 0.2 eV (0.87 on average) were 58% off, and 86% had the right sign. So rev-vdW-DF2 missed our pass mark (0.2 eV and 25%, with differences under 50% off and 85% right in sign). RPBE met it. Trends between faces are barely tested. No measured case had a halogen, a precursor or a large ligand, or was on Mo or a silicide.", "A random 162 steps were searched again on PET-MAD alone, about three times as hard and from another seed. In rev-vdW-DF2 its top was over 0.1 eV lower (about 14% of a typical barrier) in 24, and that much higher in 11. Only 10 of the lower ones were converged saddles that lead to the products, and those were at most 0.5 eV lower.", "As a test of the program alone, VASP made r²SCAN+rVV10 single points on the same structures for 1099 steps of smaller fragments without spin. Its barriers differed from our DFT code's by a mean 0.004 eV (0.6% of their mean size), and by at most 0.03."], "outcome": "The top is a saddle that was converged on DFT's forces, with a negative curvature along its mode. DFT relaxations from its two sides gave the structures before and after it. Those could stop at 0.05 eV/Å, so either may be a shelf and no true minimum.", "top_above_the_reactants_eV": {"rev-vdW-DF2": 0.94, "r²SCAN+rVV10": 1.09, "optB88-vdW": 0.99, "RPBE": 1.05, "range": "0.15 eV, 15% of their mean size (0.15 eV without RPBE)"}, "top_above_the_free_molecule_eV": {"rev-vdW-DF2": -0.6, "r²SCAN+rVV10": -0.64, "optB88-vdW": -0.54, "RPBE": 0.24, "range": "0.88 eV, 174% of their mean size (0.10 eV without RPBE)", "signs": "differ, but only by RPBE's"}, "reaction_energy_eV": {"rev-vdW-DF2": 0.25, "r²SCAN+rVV10": 0.32, "optB88-vdW": 0.24, "RPBE": 0.35, "range": "0.11 eV, 38% of their mean size (0.08 eV without RPBE)", "signs": "agree"}, "rates": {"about": "By transition-state theory, at kT/h over the highest in free energy of the top and the two sides, with no tunnelling, diffusion or count of equivalent paths. Where two fragments meet, a constant is per site, and is to be multiplied by both coverages. The adsorbate's atoms vibrate harmonically on a rigid slab, with imaginary modes and those under 50 cm⁻¹ raised to that, which understates the entropy of what is loosely bound.", "°C": [200, 300, 400], "forward": {"rev-vdW-DF2_zero_point_change_to_the_top_eV": -0.16, "rev-vdW-DF2_prefactor_over_the_top_at_300_°C_per_s": "5.8e+12", "log10_rate_constant_per_s": {"rev-vdW-DF2": [4.4, 5.9, 7.0], "r²SCAN+rVV10": [2.9, 4.6, 5.9], "optB88-vdW": [3.9, 5.5, 6.6], "RPBE": [3.2, 5.0, 6.2], "range": [1.5, 1.3, 1.1], "range_without_RPBE": [1.5, 1.3, 1.1]}}, "backward": {"rev-vdW-DF2_zero_point_change_to_the_top_eV": -0.04, "rev-vdW-DF2_prefactor_over_the_top_at_300_°C_per_s": "8.8e+12", "log10_rate_constant_per_s": {"rev-vdW-DF2": [5.9, 7.2, 8.1], "r²SCAN+rVV10": [5.2, 6.6, 7.6], "optB88-vdW": [5.4, 6.7, 7.7], "RPBE": [5.8, 7.1, 8.0], "range": [0.7, 0.6, 0.5], "range_without_RPBE": [0.7, 0.6, 0.5]}}, "from_the_gas": {"about": "Of an ideal gas that is trapped at every collision, and then either leaves or takes this step, on 15 sites a nm².", "collisions_per_site_and_s_at_10_Pa": [15000.0, 13000.0, 12000.0], "log10_chance_per_collision": {"rev-vdW-DF2": [0.0, 0.0, -0.1], "r²SCAN+rVV10": [0.0, 0.0, -0.1], "optB88-vdW": [0.0, -0.1, -0.3], "RPBE": [-6.5, -6.1, -5.7], "range": [6.5, 6.1, 5.6], "range_without_RPBE": [0.0, 0.1, 0.2]}}}, "in_rev-vdW-DF2": {"apart": {"HCHO*": "C to 1 Si and 1 Ti; O to 1 Si and 1 Ti", "HCO*": "C to 1 Si and 1 Ti; O to 1 Si and 1 Ti", "H*": "H to 1 Si and 1 Ti"}, "along_the_path": {"before": {"eV_against_the_top_on_the_structures_mesh": -0.89, "parting_C1–H3_Å": 1.1, "bonded": "C to 1 Si; O to 1 Si and 1 Ti"}, "top": {"eV_against_the_top_on_the_structures_mesh": 0.0, "parting_C1–H3_Å": 1.71, "bonded": "C to 1 Si and 1 Ti; H to 1 Ti; O to 1 Si and 1 Ti"}, "after": {"eV_against_the_top_on_the_structures_mesh": -0.42, "parting_C1–H3_Å": 2.62, "bonded": "C to 1 Si and 1 Ti; H to 1 Si and 2 Ti; O to 1 Si and 1 Ti"}}, "at_the_top": {"bonds_to_the_slab_Å": {"C1–Si(s)": [1.87], "C1–Ti(s)": [2.24], "H3–Ti(s)": [1.8], "O4–Si(s)": [1.84], "O4–Ti(s)": [2.2]}, "own_bonds_Å": {"C1–H2": 1.1, "C1–O4": 1.39}, "bader_charge_e": -1.75, "bader_charges_e": {"C1": -0.35, "H2": 0.08, "H3": -0.23, "O4": -1.26}, "work_function_eV": {"clean": 4.68, "with_it": 4.54}, "d_band_centre_of_the_bonded_atoms_when_clean_eV": 1.13, "largest_move_of_a_slab_atom_Å": 0.65, "wavenumbers_cm-1": "889i 234 306 379 426 550 628 889 989 1190 1515 3026", "structure_Å": "C1 0.00 0.00 1.06; H2 -0.33 0.43 2.01; H3 -0.69 1.40 0.35; O4 1.37 0.10 0.88; Ti(s) 0.45 0.88 -0.95; Si(s) -0.88 -1.36 0.13; Si(s) 2.29 -0.73 -0.48"}}, "notes": ["No barrier was sought between the gas and its adsorbed state."], "run_times": ["a search for a fragment's poses with the learned potential PET-MAD (76 atoms): 200 s on 16 vCPUs (Intel Xeon).", "a search for a step's saddles with the learned potential PET-MAD (76 atoms): 658 s on 16 vCPUs (AMD EPYC).", "rev-vdW-DF2 search for a saddle and its ends in our DFT code, with the learned potential PET-MAD choosing the steps (76 atoms): 798 s on 16 vCPUs (Intel Xeon).", "rev-vdW-DF2 relaxation of a slab in our DFT code (72 atoms): 25 s on 16 vCPUs (AMD EPYC).", "rev-vdW-DF2 single point on a slab in our DFT code, with a search for lower electronic states, 3 runs (72 to 76 atoms): 15 to 244 s each on 16 vCPUs (AMD EPYC).", "r²SCAN+rVV10 single point on a slab in our DFT code, with a search for lower electronic states, 2 runs (72 to 76 atoms): 68 to 149 s each on 16 vCPUs (AMD EPYC, Intel Xeon).", "optB88-vdW single point on a slab in our DFT code, with a search for lower electronic states, 2 runs (72 to 76 atoms): 23 to 101 s each on 16 vCPUs (AMD EPYC, Intel Xeon).", "RPBE single point on a slab in our DFT code, with a search for lower electronic states, 2 runs (72 to 76 atoms): 31 to 43 s each on 16 vCPUs (AMD EPYC, Intel Xeon).", "searches for saddles and their ends with a learned potential, and not DFT (76 atoms): 25 s on one shared H100.", "rev-vdW-DF2 force constants of an adsorbate by finite differences in our DFT code (76 atoms): 283 s on 16 vCPUs (AMD EPYC)."]}